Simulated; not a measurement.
{"formula": "FePt4", "space_group": "C2", "property": "magnetic ground state among collinear orders", "method": {"name": "r²SCAN", "program": "dft", "known_error": "On metals of V to Ni other than oxides and halides in our tests, it told rightly whether a magnet has a net moment or is an antiferromagnet in 82 of 96, made strong magnets' net moments 14% too large on average, and gave moments to 13 of 22 that have no magnetic order. Its competing phases and elements may have used any of our builds. Put on one zero, their energies agreed within 0.13 meV per atom in nine of ten, but about one magnetic run in fifty ended in another state."}, "notes": ["The moments are spins alone, and a site's is that within a sphere whose radius is about 0.4 of its atom's shortest bond.", "A label such as Pt1 counts that element's sites, in the structure's order.", "The values with spin–orbit coupling rest on a further run, with no atom moved and the spins started along c. All the others leave it out.", "Moments that are too large can reverse the polarisation's sign, as they do in iron.", "Another structure of this formula, one from Alexandria in space group I4/m, lies 24 meV per atom below the crystal.", "r²SCAN puts the magnetic metals Cr, Fe and Co too low in energy beside many of their compounds, so one that has been made can seem unstable, most of all where that element is among its competing phases.", "In our tests r²SCAN made most magnetic metals' net moments too large, a few by over half. A weak moment can be several times too large, and even a large one may not be real."], "caution": "Some of these results are doubtful; see the notes after them.", "structure": {"cell": {"a": 9.508, "b": 4.744, "c": 7.138, "beta": 112.22}, "sites": [["Fe", "4c", 0.105, 0, 0.2124], ["Pt", "2a", 0, 0.5288, 0], ["Pt", "2b", 0, 0.1572, 0.5], ["Pt", "4c", 0.1017, 0.6555, 0.7004], ["Pt", "4c", 0.1881, 0.1546, 0.9076], ["Pt", "4c", 0.2001, 0.5031, 0.3947]], "relaxed_in": "r²SCAN", "starting_structure": "a calculated one from the Alexandria database"}, "values": {"magnetic_order": "ferromagnetic", "kind_of_order_is_decided_in_this_method": true, "net_moment_μB_per_formula_unit": 4.88, "magnetisation_T": 0.76, "site_moments_μB": {"Fe": 3.5, "Pt1": 0.43, "Pt2": 0.36, "Pt3": 0.36, "Pt4": 0.41, "Pt5": 0.36}, "spin_polarisation_at_fermi_level_percent": -34, "with_spin_orbit": {"sizes_of_spin_moments_μB": {"Fe": 3.49, "Pt": 0.34}, "net_spin_moment_μB_per_formula_unit": 4.7}, "without_it_on_the_same_k_points": {"sizes_of_spin_moments_μB": {"Fe": 3.5, "Pt": 0.38}, "net_spin_moment_μB_per_formula_unit": 4.88}, "list_of_orders": [{"order": "parallel spins", "energy_meV_per_magnetic_atom": 0}, {"order": "spins opposed in none of the Fe–Fe pairs at 2.93 Å, none at 4.64 Å and half at 5.20 Å", "energy_meV_per_magnetic_atom": 57}, {"order": "spins opposed in none of the Fe–Fe pairs at 2.93 Å, all at 4.64 Å and all at 5.20 Å", "energy_meV_per_magnetic_atom": 62}, {"order": "spins opposed in all of the Fe–Fe pairs at 2.93 Å, none at 4.64 Å and none at 5.20 Å", "energy_meV_per_magnetic_atom": 68}]}, "ground_state": {"method": "r²SCAN", "program": "dft", "energy_above_hull_meV_per_atom": 89}, "notes_on_the_results": {"notes": ["By their coarse meshes of k-points, the list's energies can be several meV off.", "The polarisation is averaged over about 0.1 eV, and is negative since it favours the minority spin.", "This is the lowest state found from 13 collinear starts. The list's distances and energies, per Fe, are from rougher runs with fewer k-points, on the structure relaxed from parallel spins. With the two compared states relaxed and with the full k-points, the best other state (spins opposed in none of the pairs at 2.93 Å, all at 4.64 Å and all at 5.20 Å) lies 58 meV per Fe higher. The list leaves out further states, from +85 up."]}}